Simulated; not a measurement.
{"formula": "CaNi2Sb2", "space_group": "I4/mmm", "property": "Mössbauer parameters", "of": {"nucleus": "121Sb"}, "method": {"name": "r²SCAN", "program": "dft", "known_error": "In our tests its isomer shifts missed 16 measured ones by 0.5 mm/s on average, and its quadrupole couplings missed 83 measured ones of various elements, three of them Sb's, by 10% in the median."}, "notes": ["The parameters are for atoms at rest. Velocities are for the γ ray of 37.13 keV. The coupling is eQVzz, for the ground level's tabulated quadrupole moment Q of −543 mb (Stone, IAEA, INDC(NDS)-0833, 2021).", "The isomer shift is against InSb, from the density at the nucleus by a straight line that is fitted to the measured shifts of 16 sites. In our tests that line put InSb itself at +0.47 mm/s, and not at zero. How well it ranks similar crystals hasn't been tested.", "Spin–orbit coupling is left out, which can move the gradients at and beside Sb. In our tests it moved some heavy elements' by next to nothing, and Bi's in Bi₂Se₃ by over half."], "caution": "The crystal's structure or ground state is in some doubt; see the notes after the results.", "values": {"sites": {"Sb": {"isomer_shift_mm_per_s": 1.39, "quadrupole_coupling_mm_per_s": -8.93, "Vzz_1e21_V_per_m2": 20.4, "asymmetry": 0, "Vzz_axis": "along c"}}}, "structure": {"cell": {"a": 4.344, "c": 10.697}, "sites": [["Ca", "2a", 0, 0, 0], ["Ni", "4d", 0, 0.5, 0.25], ["Sb", "4e", 0, 0, 0.3638]], "relaxed_in": "r²SCAN", "starting_structure": "a calculated one from the Open Quantum Materials Database"}, "ground_state": {"method": "r²SCAN", "program": "dft", "energy_above_hull_meV_per_atom": 35, "magnetic_order": "none"}, "notes_on_the_results": {"notes": ["By Löwdin's projections, Sb's valence shell holds 1.61 s and 3.77 p electrons, of which the p orbital along the axis of Vzz holds 1.10 electrons, and the two across it 1.34 each on average. These counts move charge from anions to cations, so they compare only between sites with like neighbours, and to about 0.03 electron. In our tests such counts followed large changes of a gradient, but not always those of about 10%. In a few test crystals an s electron was worth about −19 mm/s of shift, and a p electron +1.", "The remaining notes are on the crystal's structure and ground state.", "Another structure of this formula, one from Alexandria in space group P4/nmm, lies 22 meV per atom below the crystal."]}, "run_times": {"this_property": ["r²SCAN single point with electric field gradients, 2 runs (5 atoms): 28 s (1,944 k-points) and 47 s (4,000 k-points) on 4 vCPUs (Intel Xeon).", "r²SCAN single point (5 atoms, 864 k-points): 21 s on 4 vCPUs (Intel Xeon).", "Together these used 6.4 vCPU-minutes."]}}